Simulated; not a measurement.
{"formula": "AgPdF6", "space_group": "P-1", "property": "dielectric response", "method": {"name": "r²SCAN finite displacements for the vibrations and the Born charges, by forces and Berry phases, and HSE06 perturbation theory for the electronic permittivity, at 0 K, in its magnetic order", "program": "dft", "known_error": "In our tests of this method on magnetic insulators in which HSE06 gave a value, most of them with a U, the electronic permittivity was typically 5% from the measured one (12 crystals, whose mean errors reached 10%), and the static one typically 7% (15, many measured at room temperature, whose mean errors reached 21%), but no tested crystal had a moment on a 4d or 5d metal."}, "notes": ["Perturbation theory here doesn't take r²SCAN with spin, so the electronic permittivity is HSE06's, on the same structure.", "The indices and the reflectance, at normal incidence, hold well below the gap and above the vibrations, and the polarisability is by Clausius and Mossotti's relation. A single permittivity is a mean over directions, and the single index and the reflectance follow from the mean electronic permittivity. The principal indices are listed lowest first, and the birefringence is their spread.", "Tensors have x along a and y in the plane of a and b, and a Born tensor is that of the atom at its site's listed position, with a row for each direction of the field. An element's sites are numbered in the structure's order.", "The listed frequencies are harmonic, at Γ and transverse, with each degenerate set given once. Stability away from Γ wasn't calculated.", "The remaining notes are on the crystal's structure and ground state.", "r²SCAN can choose the wrong magnetic order, or give one to a crystal that really has none."], "caution": "Some of these results are doubtful; see the notes after them.", "values": {"static_permittivity": 5.91, "electronic_permittivity": 3.6, "ionic_permittivity": 2.31, "refractive_index": 1.9, "principal_refractive_indices": [1.828, 1.882, 1.975], "birefringence": 0.148, "reflectance_below_the_gap": 0.096, "electronic_polarisability_Å3_per_formula_unit": 11.8, "static_permittivity_tensor": [[5.67, 0.32, 0.15], [0.32, 5.52, 0.11], [0.15, 0.11, 6.52]], "electronic_permittivity_tensor": [[3.46, 0.11, 0.05], [0.11, 3.44, 0.06], [0.05, 0.06, 3.89]], "born_charges_e": [{"site": "Ag1", "mean": 2.61, "tensor": [[1.98, 0.28, 0.23], [0.08, 2.91, 0.05], [0.51, -0.05, 2.95]]}, {"site": "Ag2", "mean": 2.62, "tensor": [[2.88, 0.29, -0.07], [0.13, 1.98, 0.06], [-0.33, 0.26, 2.99]]}, {"site": "Pd", "mean": 2.99, "tensor": [[3.02, -1.18, 0.03], [1.23, 2.81, 0.07], [0.02, -0.14, 3.15]]}, {"site": "F1", "mean": -0.98, "tensor": [[-1.46, -0.09, -0.88], [-0.43, -0.42, -0.44], [-0.96, -0.14, -1.06]]}, {"site": "F2", "mean": -1.0, "tensor": [[-1.0, 0.74, 0.82], [0.44, -0.9, -0.51], [0.71, -0.72, -1.1]]}, {"site": "F3", "mean": -0.86, "tensor": [[-0.53, -0.23, 0.15], [-0.61, -1.16, 0.68], [0.52, 0.65, -0.89]]}, {"site": "F4", "mean": -0.99, "tensor": [[-0.4, -0.16, 0.13], [-0.45, -1.47, 0.91], [0.43, 0.99, -1.11]]}, {"site": "F5", "mean": -0.83, "tensor": [[-0.65, 0.67, 0.51], [0.22, -0.95, -0.44], [0.25, -0.78, -0.88]]}, {"site": "F6", "mean": -0.95, "tensor": [[-1.42, -0.05, -0.85], [-0.5, -0.34, -0.33], [-1.06, 0.03, -1.09]]}], "infrared_active_frequencies_cm-1": [76, 82, 102, 126, 128, 155, 162, 164, 185, 213, 220, 249, 254, 265, 309, 347, 362, 367, 526, 534, 543, 559, 585, 592], "permittivity_that_each_adds": [0.08, 0.0, 0.16, 0.18, 0.13, 0.16, 0.23, 0.38, 0.01, 0.01, 0.01, 0.0, 0.0, 0.01, 0.01, 0.02, 0.02, 0.01, 0.13, 0.12, 0.0, 0.32, 0.15, 0.18], "other_optical_frequencies_cm-1": [52, 76, 111, 116, 126, 177, 210, 222, 240, 241, 253, 266, 305, 312, 325, 492, 508, 526, 543, 586, 622], "highest_polar_longitudinal_frequency_cm-1": 647}, "structure": {"cell": {"a": 4.973, "b": 5.037, "c": 10.033, "alpha": 77.1, "beta": 77.61, "gamma": 60.98}, "sites": [["Ag", "1a", 0, 0, 0], ["Ag", "1h", 0.5, 0.5, 0.5], ["Pd", "2i", 0.2019, 0.2856, 0.2497], ["F", "2i", 0.0768, 0.6717, 0.8687], ["F", "2i", 0.138, 0.437, 0.6328], ["F", "2i", 0.1579, 0.951, 0.3626], ["F", "2i", 0.2607, 0.6265, 0.1361], ["F", "2i", 0.4654, 0.9791, 0.8658], ["F", "2i", 0.4898, 0.2318, 0.3672]], "relaxed_in": "r²SCAN", "starting_structure": "a measured one from the Crystallography Open Database"}, "ground_state": {"method": "r²SCAN", "program": "dft", "energy_above_hull_meV_per_atom": 0, "magnetic_order": "ferromagnetic"}, "notes_on_the_results": {"notes": ["Of the 2.31 that the ions add to the mean permittivity, 0.38 comes from the vibration at 164 cm⁻¹ (kinetic energy 48% F and 45% Ag), 0.32 from that at 559 cm⁻¹ (74% F and 26% Pd) and 0.23 from that at 162 cm⁻¹ (47% Ag and 44% F). The lowest vibration that adds 0.1 or more is at 102 cm⁻¹ (58% Ag and 41% F), and adds 0.16. The polar vibrations' mean frequency, weighted by what each adds and taken over inverse squares, is 181 cm⁻¹. That leaves out those under 102 cm⁻¹, which together add only 0.08.", "The lowest optical vibration's kinetic energy is 53% F and 47% Pd, and the highest one's 75% F and 25% Pd.", "Where the gap without exact exchange is narrow or closed, as it is here, HSE06's electronic permittivity can be far off.", "The structure's symmetry forbids piezoelectricity.", "For comparison, the crystal was relaxed again and calculated wholly in PBEsol, with a U of 5 eV on Ag. Its volume there is 1.2% larger. That gives a mean electronic permittivity of 6.18 and a static one of 8.78, with the lowest vibration at 50 cm⁻¹. That relaxation, and any run in PBEsol with phonons or Berry phases, count in this record's times, but not in its values.", "The remaining notes are on the crystal's structure and ground state.", "Without a U, the gap in r²SCAN of a compound with moments on an open d shell can be several times too narrow."]}, "run_times": {"this_property": ["r²SCAN finite-difference Γ-point phonons with their ground state (16 atoms, 192 k-points, spin-polarised): 26 min on 16 vCPUs (AMD EPYC).", "r²SCAN single point with Berry-phase polarisation, 49 runs (16 atoms, 256 k-points, spin-polarised): 2.4 to 7.4 min each on 16 vCPUs (AMD EPYC), summing to 2.8 h.", "HSE06 single point (16 atoms, 60 k-points, spin-polarised): 91 s on 16 vCPUs (AMD EPYC).", "HSE06 DFPT permittivity and Born charges with their ground state (16 atoms, 60 k-points, spin-polarised): 45 min on 32 vCPUs (AMD EPYC).", "PBEsol+U single point, 4 runs (16 atoms, spin-polarised): from 11 s (24 k-points, light settings) to 34 s (60 k-points) on 4 vCPUs (AMD EPYC), summing to 88 s.", "PBEsol+U single point, 2 runs (16 atoms, 192 k-points, spin-polarised): 22 to 26 s each on 16 vCPUs (AMD EPYC).", "PBEsol+U search for the lowest filling of the orbitals, 2 runs (16 atoms, 12 k-points, spin-polarised, light settings): 9 to 38 s each on 4 vCPUs (AMD EPYC).", "PBEsol+U relaxation (16 atoms, 96 k-points, spin-polarised, 8 steps): 32 s on 16 vCPUs (AMD EPYC).", "PBEsol+U single point with band energies, 2 runs (16 atoms, 192 k-points, spin-polarised): 17 s (bands at 44 k-points) and 56 s (bands at 349 k-points) on 16 vCPUs (AMD EPYC).", "PBEsol+U DFPT Γ-point phonons, permittivity and Born charges with their ground state (16 atoms, 192 k-points, 384-point k-mesh for the field's response in a reduced basis, spin-polarised): 42 min on 32 vCPUs (AMD EPYC).", "Together these used 100 vCPU-hours."]}}